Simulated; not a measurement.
{"formula": "Ba3Y2O6", "space_group": "I4/mmm", "property": "surface energy and band edges", "of": {"face": "(1 0 1)", "termination": "O, with Y at 0.08 Å beneath it as cut"}, "method": {"name": "r²SCAN on a slab, with HSE06 for the band edges that are marked so", "program": "dft", "known_error": "In our tests on ten faces, ionisation energies were on average 0.4 eV off in HSE06 and 0.8 in r²SCAN, and up to 1.1 and 1.7 too low (MgO), and seven faces' affinities 0.3 and 0.4 eV off on average, and up to 0.9 and 1.2; the surface energy is untested."}, "notes": ["The cut breaks 16.7 Ba–O (2.82 to 3.11 Å) and 4.2 Y–O (2.22 Å) bonds per nm², for the two new faces together.", "The slab is bare and stoichiometric. A learned potential (PET-OMat) chose its cut and starting positions, from which r²SCAN relaxed it, with its middle held. A reconstruction may have been missed.", "The remaining notes are on the crystal's structure and ground state.", "The gap in r²SCAN is typically 20 to 30% too narrow, by our tests."], "caution": "The crystal's structure or ground state is in some doubt; see the notes after the results.", "structure": {"cell": {"a": 4.374, "c": 21.475}, "sites": [["Ba", "2a", 0, 0, 0], ["Ba", "4e", 0, 0, 0.1828], ["Y", "4e", 0, 0, 0.3987], ["O", "4e", 0, 0, 0.3001], ["O", "8g", 0, 0.5, 0.0826]], "relaxed_in": "r²SCAN", "starting_structure": "a calculated one from the Materials Project", "slab": {"atoms": 55, "thickness_A": 21.4, "surface_cell": {"a": 4.37, "b": 11.17, "gamma": 101.3}}}, "values": {"surface_energy_J_per_m2": 0.66, "ionisation_energy_eV": 3.99, "electron_affinity_eV": 1.0, "ionisation_energy_hse06_eV": 4.6, "electron_affinity_hse06_eV": 0.62, "gap_at_face_eV": 3.0, "tensile_surface_stress_averaged_over_directions_N_per_m": 0.9, "outer_atoms_move_out_from_slab_middle_A": {"O": -0.03}}, "ground_state": {"method": "r²SCAN", "program": "dft", "energy_above_hull_meV_per_atom": 48, "magnetic_order": "none"}, "notes_on_the_results": {"notes": ["The remaining notes are on the crystal's structure and ground state.", "Learned potentials relaxed some other structures of this formula and put them higher, and DFT didn't calculate them, so one may still be lower."]}, "run_times": {"this_property": ["The learned potential PET-OMat, first guess at the structure, which DFT may not use (11 atoms): 8 s on 4 vCPUs (Intel Xeon).", "The learned potential PET-OMat, screening and relaxations of candidate slabs, 3 runs (at most 128 atoms): from 85 s (1 face) to 6.1 min (13 faces) on 16 vCPUs, summing to 10 min.", "r²SCAN relaxation in a fixed cell (33 atoms, 8 k-points, cell with vacuum, 6 steps): 46 s on 4 vCPUs (Intel Xeon 6975P-C).", "r²SCAN relaxation in a fixed cell, 4 runs (8 k-points, cell with vacuum): from 28 s (44 atoms, 6 steps) to 51 s (55 atoms, 8 steps) on 16 vCPUs (AMD EPYC), summing to 2.4 min.", "r²SCAN single point, 7 runs: from 7 s (11 atoms, 60 k-points) to 35 s (22 atoms, 15 k-points, cell with vacuum) on 4 vCPUs, summing to 2.6 min.", "r²SCAN single point, 4 runs (cell with vacuum): from 18 s (33 atoms, 10 k-points) to 30 s (44 atoms, 15 k-points) on 16 vCPUs (AMD EPYC), summing to 97 s.", "r²SCAN single point with band energies, 3 runs (cell with vacuum): from 53 s (55 atoms, 10 k-points, bands at 24 k-points) to 76 s (44 atoms, 15 k-points, bands at 35 k-points) on 16 vCPUs (AMD EPYC), summing to 3.1 min.", "r²SCAN single point with band energies, 2 runs (11 atoms, bands at 1 k-point): 7 s (64 k-points) and 7 s (49 k-points) on 4 vCPUs (AMD EPYC).", "HSE06 single point (11 atoms, 64 k-points): 8 s on 16 vCPUs (AMD EPYC).", "HSE06 single point, 3 runs (cell with vacuum): from 26 s (22 atoms, 6 k-points) to 51 s (33 atoms, 9 k-points) on 16 vCPUs (AMD EPYC), summing to 2.0 min.", "r²SCAN relaxation in a fixed cell (22 atoms, 8 k-points, cell with vacuum, 6 steps): 42 s on 4 vCPUs (Intel Xeon 6975P-C).", "r²SCAN single point (22 atoms, 45 k-points): 13 s on 4 vCPUs (Intel Xeon 6975P-C).", "Together these used 5.5 vCPU-hours.", "These runs were for 3 cuts of its faces together."]}}